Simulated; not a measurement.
{"formula": "CuV2Te2O10", "space_group": "P-1", "property": "band gap and magnetic moments under pressure", "method": {"name": "r²SCAN, from cells of slightly less and more volume with the shape and atoms relaxed, at 0 K", "program": "dft", "known_error": "In our tests of r²SCAN on nine mostly stiff crystals without moments, the gap's dE/d ln V was on average 1.0 eV from the measured one and its dE/dP 7 meV per GPa, though a soft crystal's error per GPa can be many times that, and those tests say nothing of a magnet's slopes."}, "notes": ["The slopes leave out spin–orbit coupling, which can change them.", "The remaining notes are on the crystal's structure and ground state.", "r²SCAN binds monovalent Cu in oxides too weakly against divalent Cu and the metal, by about 0.1 eV for each Cu atom in our test against measurement. So it makes Cu₂O unstable against CuO and Cu, though the real one is stable.", "r²SCAN can choose the wrong magnetic order, or give one to a crystal that really has none."], "caution": "The crystal's structure or ground state is in some doubt; see the notes after the results.", "structure": {"cell": {"a": 4.848, "b": 6.42, "c": 6.401, "alpha": 85.59, "beta": 71.01, "gamma": 71.55}, "sites": [["Cu", "1a", 0, 0, 0], ["V", "2i", 0.3607, 0.3668, 0.8818], ["Te", "2i", 0.282, 0.2167, 0.4086], ["O", "2i", 0.0456, 0.2833, 0.0251], ["O", "2i", 0.2799, 0.4137, 0.617], ["O", "2i", 0.296, 0.9563, 0.6708], ["O", "2i", 0.3522, 0.8596, 0.176], ["O", "2i", 0.4042, 0.4205, 0.173]], "relaxed_in": "r²SCAN", "starting_structure": "a calculated one from the Open Quantum Materials Database"}, "values": {"gap_slope_with_pressure_meV_per_GPa": -29.2, "gap_slope_with_log_volume_eV": 1.71, "least_direct_gap_slope_with_log_volume_eV": 1.62, "log_moment_slope_with_log_volume": 0.2, "hydrostatic_bulk_modulus_GPa": 58.4}, "ground_state": {"method": "r²SCAN", "program": "dft", "energy_above_hull_meV_per_atom": 1, "band_gap_eV": 1.17, "band_gap_with_spin_orbit_eV": 1.17, "magnetic_order": "antiferromagnetic"}, "notes_on_the_results": {"notes": ["With 2% less and more volume (steps of 0.02 in ln V), and the shape and atoms relaxed, in the same magnetic order, the pressure changes by +1.31 and −1.03 GPa, which is a bulk modulus of 58.4 GPa. Each 1% of volume changes a by 0.38%, b by 0.38% and c by 0.18%, and the angles too.", "The r²SCAN gap changes by −34 meV when squeezed and by +35 meV when stretched, so dE/d ln V is 1.71 eV and dE/dP is −29.2 meV per GPa.", "The least direct gap changes by −32 meV when squeezed and by +33 meV when stretched, so its dE/d ln V is 1.62 eV and its dE/dP is −27.8 meV per GPa.", "The integral of the spin density's size, which is 0.07 μB per atom, changes by −0.42% when squeezed and by +0.39% when stretched, so d ln m/d ln V is 0.20.", "The remaining notes are on the crystal's structure and ground state.", "Without a U, the gap in r²SCAN of a compound with moments on an open d shell can be several times too narrow."]}, "run_times": {"this_property": ["r²SCAN relaxation in a fixed cell, 11 runs (30 atoms, 108 k-points, spin-polarised): from 74 s (5 steps) to 1.9 min (9 steps) on 16 vCPUs (AMD EPYC), summing to 17 min.", "r²SCAN single point with band energies, 3 runs (30 atoms, 108 k-points, spin-polarised): from 48 s (bands at 84 k-points) to 49 s (bands at 78 k-points) on 16 vCPUs (AMD EPYC), summing to 2.4 min.", "Together these used 5.2 vCPU-hours."]}}